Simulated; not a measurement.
{"formula": "LaNbMnGe2", "space_group": "I-4m2", "property": "relaxed structure and formation energy", "method": {"name": "r²SCAN", "program": "dft", "known_error": "On magnetic metals in our tests, it missed measured formation enthalpies by 0.08 eV per atom and volumes by 2% on average. Its competing phases and elements may have used any of our builds. Put on one zero, their energies agreed within 0.13 meV per atom in nine of ten, but about one magnetic run in fifty ended in another state."}, "notes": ["A learned potential took the relaxation's first steps, and DFT finished it. No distortion of lower symmetry was looked for, except any that an order of spins or orbitals brings, so the crystal may be unstable against one.", "The hull is built from a list of measured and predicted phases of these elements, in the same method. Most of those were relaxed by a learned potential and then loosely by DFT, which in a few left the potential's cell as it was.", "In our tests the cohesive energies of 22 transition metals missed by 0.4 eV per atom on average, and a compound carries its elements' errors in proportion.", "The states at the Fermi level are averaged over about 0.1 eV.", "Our list of phases has no other structure of this formula, so none was compared.", "r²SCAN can give a metal moments that are too large, or that the real one lacks, and can choose the wrong order."], "structure": {"cell": {"a": 4.143, "c": 11.917}, "sites": [["La", "2a", 0, 0, 0], ["Nb", "2c", 0, 0.5, 0.25], ["Mn", "2d", 0, 0.5, 0.75], ["Ge", "4e", 0, 0, 0.3857]], "relaxed_in": "r²SCAN", "before_relaxation": {"source": "a calculated one from the Alexandria database", "space_group": "I-4m2", "cell": {"a": 4.114, "c": 11.904}, "sites": [["La", "2a", 0, 0, 0], ["Nb", "2c", 0, 0.5, 0.25], ["Mn", "2d", 0, 0.5, 0.75], ["Ge", "4e", 0, 0, 0.3863]]}}, "values": {"formation_energy_eV_per_atom": -0.595, "energy_above_hull_meV_per_atom": 83, "cohesive_energy_eV_per_atom": 4.87, "band_gap_eV": 0.0, "states_at_fermi_level_per_eV_per_atom": 0.51, "unenhanced_sommerfeld_coefficient_mJ_per_K2_per_mol_of_atoms": 1.19, "density_g_per_cm3": 7.01, "volume_Å3_per_atom": 20.46, "magnetic_order": "ferromagnetic", "kind_of_order_is_decided_in_this_method": true, "net_moment_μB_per_formula_unit": 2.75, "dimensions_of_bonding": 3, "is_polar": false, "nearest_neighbours_Å": {"Mn–Ge": 2.63, "Nb–Ge": 2.63, "La–Ge": 3.23}, "neighbours": {"La": "8 Ge at 3.23 Å, 4 Nb at 3.63 Å and 4 Mn at 3.63 Å", "Nb": "4 Ge at 2.63 Å, 4 Mn at 2.93 Å and 4 La at 3.63 Å", "Mn": "4 Ge at 2.63 Å, 4 Nb at 2.93 Å and 4 La at 3.63 Å", "Ge": "2 Nb at 2.63 Å, 2 Mn at 2.63 Å, 1 Ge at 2.72 Å and 4 La at 3.23 Å"}, "lowest_mixture_of_other_formulas": [{"formula": "LaMn2Ge2", "space_group": "I4/mmm", "share_of_atoms": 0.5, "formation_energy_eV_per_atom": -0.653, "structure_is_from": "the Materials Project"}, {"formula": "Nb5Ge3", "space_group": "I4/mcm", "share_of_atoms": 0.32, "formation_energy_eV_per_atom": -0.555, "structure_is_from": "Alexandria"}, {"formula": "La4Ge3", "space_group": "I-43d", "share_of_atoms": 0.14, "formation_energy_eV_per_atom": -0.974, "structure_is_by_analogy": true}, {"formula": "LaGe", "space_group": "Cmcm", "share_of_atoms": 0.04, "formation_energy_eV_per_atom": -0.942, "structure_is_from": "the Materials Project"}], "energy_above_that_mixture_meV_per_atom": 83}, "notes_on_the_results": {"notes": ["The formation energy is relative to double hcp La, bcc Nb, antiferromagnetic δ-Mn (lower in r²SCAN than its usual form) and diamond Ge."]}, "run_times": {"relaxation_and_ground_state": ["The learned potential PET-OMat, first guess at the structure, which DFT may not use (5 atoms): 8 s on 4 vCPUs (AMD EPYC).", "r²SCAN single point, 2 runs (5 atoms, spin-polarised): 11 s (288 k-points, light settings) and 34 s (100 k-points) on 4 vCPUs.", "r²SCAN relaxation (5 atoms, 400 k-points, spin-polarised, 6 steps): 39 s on 4 vCPUs (Intel Xeon).", "r²SCAN relaxation, 3 runs (spin-polarised): from 22 s (10 atoms, 196 k-points, 5 steps) to 54 s (10 atoms, 225 k-points, 5 steps) on 16 vCPUs, summing to 2.1 min.", "r²SCAN single point, 6 runs (spin-polarised): from 6 s (5 atoms, 288 k-points, light settings) to 54 s (5 atoms, 1,152 k-points) on 4 vCPUs, summing to 2.9 min.", "r²SCAN single point, 3 runs (spin-polarised): from 20 s (10 atoms, 144 k-points, light settings) to 38 s (20 atoms, 288 k-points) on 16 vCPUs, summing to 79 s.", "r²SCAN single point with band energies (5 atoms, 1,152 k-points, bands at 187 k-points, spin-polarised): 20 s on 16 vCPUs (Intel Xeon).", "Together these used 78 vCPU-minutes."]}}